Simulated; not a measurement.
{"formula": "Li3Gd(BO3)2", "space_group": "P2_1/c", "property": "Mössbauer parameters", "of": {"nucleus": "155Gd"}, "method": {"name": "r²SCAN", "program": "dft", "known_error": "In our tests its isomer shifts missed 17 measured ones by 0.02 mm/s on average, of a range of 0.7."}, "notes": ["The parameters are for atoms at rest. Velocities are for the γ ray of 86.5 keV. The coupling is eQVzz, for the ground level's tabulated quadrupole moment Q of +1270 mb (Stone, IAEA, INDC(NDS)-0833, 2021).", "The isomer shift is against a source in SmPd₃, from the density at the nucleus by a straight line that is fitted to the measured shifts of 17 sites. Thirteen of those sites are in closely related silicides, and none is in an oxide. In our tests on three metals, Vzz was 0.4 to 1.6 times the measured one.", "Spin–orbit coupling is left out, which can move the gradients at and beside Gd. In our tests it moved some heavy elements' by next to nothing, and Bi's in Bi₂Se₃ by over half.", "The gradients are those of the magnetic state, whose order, uneven filling of the orbitals or slight distortion can give a site a gradient or an asymmetry that the structure's symmetry forbids.", "The remaining notes are on the crystal's structure and ground state.", "The gap in r²SCAN is typically 20 to 30% too narrow, by our tests.", "r²SCAN can choose the wrong magnetic order, or give one to a crystal that really has none."], "caution": "The crystal's structure or ground state is in some doubt; see the notes after the results.", "values": {"sites": {"Gd": {"isomer_shift_mm_per_s": 0.54, "quadrupole_coupling_mm_per_s": -5.53, "Vzz_1e21_V_per_m2": -12.6, "asymmetry": 0.65, "Vzz_axis": "at 57° to its shortest bond (to O)"}}}, "structure": {"cell": {"a": 8.732, "b": 6.393, "c": 10.071, "beta": 117.01}, "sites": [["Li", "4e", 0.1054, 0.2437, 0.478], ["Li", "4e", 0.2041, 0.5613, 0.1662], ["Li", "4e", 0.3366, 0.7209, 0.5419], ["Gd", "4e", 0.3175, 0.0265, 0.2995], ["B", "4e", 0.0409, 0.6632, 0.8235], ["B", "4e", 0.4482, 0.1702, 0.1066], ["O", "4e", 0.0888, 0.7108, 0.7132], ["O", "4e", 0.1176, 0.2097, 0.6871], ["O", "4e", 0.1643, 0.5598, 0.9484], ["O", "4e", 0.2968, 0.0636, 0.0595], ["O", "4e", 0.4401, 0.6788, 0.2424], ["O", "4e", 0.4905, 0.2163, 0.5125]], "relaxed_in": "r²SCAN", "starting_structure": "a measured one from the Crystallography Open Database"}, "ground_state": {"method": "r²SCAN", "program": "dft", "energy_above_hull_meV_per_atom": 0, "magnetic_order": "antiferromagnetic", "kind_of_order_is_decided_in_this_method": false}, "notes_on_the_results": {"notes": ["No hyperfine field is given, since in our tests at Eu and Gd its contact part was 3 to 8 times the whole measured field.", "The remaining notes are on the crystal's structure and ground state.", "The magnetic order is undecided, since the lowest states are too close to rank with confidence."]}, "run_times": {"this_property": ["r²SCAN single point with electric field gradients (48 atoms, 84 k-points, spin-polarised): 1.8 min on 16 vCPUs (AMD EPYC)."]}}